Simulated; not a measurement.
{"formula": "Mn11Fe(PO4)12", "space_group": "Pm", "property": "orbital make-up of the electronic states", "method": {"name": "r²SCAN+U (U = 1.7 eV on Mn and 2.5 eV on Fe), with Löwdin's projections of the states", "program": "our DFT code", "known_error": "In our tests on eleven compounds of Cr to Ni, VASP's U, which acts on other orbitals than our DFT code's, gave the d states 1 to 9 points more of the valence edge, in one made the lowest empty state another band's, and moved the d states' centre up by up to 0.4 eV and the anion's p down by up to 0.6 in the five where those were compared, while another choice of orbitals often changes a share by 10 to 60% of itself."}, "notes": ["Our DFT code projects the states on free atoms' orbitals, made orthogonal by Löwdin's method, and our own script averages over energy, so counts and shares are approximate.", "A shell's centre is the mean energy of the middle 80% of its filled states, over all its element's atoms, and its marks are the means around their 10% and 90% points. Its count includes its share of the bonds, so a formally empty shell has one too.", "What a shell has below the lowest energy that is counted, as in the 2s bands of N, O and F, is left out, so its count can be short.", "Energies are from the valence-band top, and states are counted down to −12 eV. A shell may have gaps between its marks, so its centre is a mean and needn't be a level. Weight in a distant band can pull a mark far out, and the centre too.", "The U lowers the filled states of the shell that it acts on and raises the empty ones, so these figures depend on its size.", "The shares of the highest filled and the lowest empty state are means over any states that are degenerate with them. Those within 0.3 eV can differ, since a flatter band nearby can outweigh that state.", "The rest of the states lies in shells that aren't named, such as most elements' outer s, or in no orbital, as between the atoms. Most metals' empty p shells aren't projected on, so their neighbours' counts and shares take in part of that weight.", "The remaining notes are on the crystal's structure and ground state.", "In our tests on oxides, the gap in r²SCAN with a U missed measured ones by 0.5 eV on average, and was about as often too wide as too narrow.", "r²SCAN+U can choose the wrong magnetic order, or give one to a crystal that really has none."], "caution": "The crystal's structure or ground state is in some doubt; see the notes after the results.", "values": {"filled_shells": {"Mn 3d": {"electrons_per_atom": 4.9, "centre_eV": -3.45, "lower_mark_eV": -6.1, "upper_mark_eV": -0.9}, "Fe 3d": {"electrons_per_atom": 5.6, "centre_eV": -6.11, "lower_mark_eV": -7.8, "upper_mark_eV": -2.2}, "P 3p": {"electrons_per_atom": 1.0, "centre_eV": -5.67, "lower_mark_eV": -6.8, "upper_mark_eV": -2.8}, "O 2p": {"electrons_per_atom": 5.0, "centre_eV": -3.46, "lower_mark_eV": -7.0, "upper_mark_eV": -1.0}}, "shares_within_0.3_eV_of_the_valence_band_top_percent": {"O 2p": 64, "Mn 3d": 32, "the rest": 3}, "shares_within_0.3_eV_of_the_conduction_band_bottom_percent": {"Mn 3d": 58, "O 2p": 28, "P 3p": 2, "Fe 3d": 2, "the rest": 10}, "shares_of_the_highest_filled_state_percent": {"O 2p": 70, "Mn 3d": 28, "the rest": 2}, "shares_of_the_lowest_empty_state_percent": {"Mn 3d": 62, "O 2p": 23, "P 3p": 2, "Fe 3d": 1, "the rest": 12}, "other_spins_edge_below_the_valence_band_top_eV": 0.03, "other_spins_edge_above_the_conduction_band_bottom_eV": 0.12, "top_and_bottom_have_opposite_spins": false}, "structure": {"cell": {"a": 4.809, "b": 17.786, "c": 9.69, "beta": 90.12}, "sites": [["Mn", "1a", 0, 0, 0], ["Mn", "1a", 0.3321, 0, 0.4999], ["Mn", "1b", 0.5018, 0.5, 0.9286], ["Mn", "2c", 0.0023, 0.334, 0.9997], ["Mn", "2c", 0.3383, 0.3335, 0.4986], ["Mn", "2c", 0.5002, 0.1669, 0.9267], ["Mn", "2c", 0.8325, 0.1671, 0.4259], ["Fe", "1b", 0.8622, 0.5, 0.4373], ["P", "1a", 0.5173, 0, 0.8111], ["P", "1a", 0.8147, 0, 0.3107], ["P", "1b", 0.0254, 0.5, 0.1161], ["P", "1b", 0.316, 0.5, 0.6218], ["P", "2c", 0.0183, 0.167, 0.1156], ["P", "2c", 0.316, 0.1672, 0.6152], ["P", "2c", 0.5195, 0.3334, 0.8109], ["P", "2c", 0.817, 0.3349, 0.3113], ["O", "1a", 0.129, 0, 0.3358], ["O", "1a", 0.2033, 0, 0.8362], ["O", "1a", 0.565, 0, 0.6552], ["O", "1a", 0.7665, 0, 0.1548], ["O", "1b", 0.0761, 0.5, 0.2706], ["O", "1b", 0.2571, 0.5, 0.7764], ["O", "1b", 0.6257, 0.5, 0.5976], ["O", "1b", 0.7111, 0.5, 0.0903], ["O", "2c", 0.0667, 0.1671, 0.2716], ["O", "2c", 0.1319, 0.3344, 0.336], ["O", "2c", 0.1645, 0.0993, 0.0462], ["O", "2c", 0.165, 0.2344, 0.0461], ["O", "2c", 0.1705, 0.4324, 0.0454], ["O", "2c", 0.1648, 0.4332, 0.5486], ["O", "2c", 0.1689, 0.0997, 0.5452], ["O", "2c", 0.1698, 0.235, 0.5459], ["O", "2c", 0.2054, 0.3333, 0.8357], ["O", "2c", 0.268, 0.1668, 0.771], ["O", "2c", 0.5677, 0.3337, 0.6549], ["O", "2c", 0.6299, 0.1672, 0.5899], ["O", "2c", 0.6668, 0.4009, 0.8802], ["O", "2c", 0.6644, 0.0676, 0.8807], ["O", "2c", 0.666, 0.2657, 0.8802], ["O", "2c", 0.6685, 0.0676, 0.3803], ["O", "2c", 0.6709, 0.267, 0.3805], ["O", "2c", 0.704, 0.167, 0.0907], ["O", "2c", 0.6728, 0.4025, 0.3823], ["O", "2c", 0.7694, 0.3349, 0.1553]], "relaxed_in": "r²SCAN+U (U = 1.7 eV on Mn and 2.5 eV on Fe)", "starting_structure": "a calculated one from the Materials Project"}, "ground_state": {"method": "r²SCAN+U", "program": "our DFT code", "energy_above_hull_meV_per_atom": 15, "magnetic_order": "ferrimagnetic", "kind_of_order_is_decided_in_this_method": false}, "notes_on_the_results": {"notes": ["The remaining notes are on the crystal's structure and ground state.", "The magnetic order is undecided, since the lowest states are too close to rank with confidence.", "The electrons with a U may settle in several states, and this is the lowest that a search found in this cell."]}, "run_times": {"this_property": ["Our DFT code, r²SCAN+U single point with density of states (72 atoms, 45 k-points, 288-point k-mesh for the density of states, spin-polarised): 31 min on 16 vCPUs (AMD EPYC)."]}}